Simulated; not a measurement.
{"formula": "AgCuO2", "space_group": "C2/m", "property": "plasma frequency and Fermi velocity", "method": {"name": "r²SCAN", "program": "The DFT code and BoltzTraP2 26.3.1", "known_error": "In our tests on 28 metals, its plasma frequencies missed the measured ones by 13% in the median and were mostly too high, most of all in the magnets Fe and FeSn, at 1.7 and 2.6 times the measured."}, "notes": ["BoltzTraP2 interpolated the bands from 3232 irreducible k-points. The sums over the Fermi surface are at 300 K, without spin–orbit coupling. The plasma frequency is Drude's, unscreened. All electrons are taken to have one mean free path λ, which isn't calculated. Correlations that make electrons heavier are left out.", "The remaining notes are on the crystal's structure and ground state.", "A real form can lie above another if it is made at high pressure or temperature. DFT can also misrank two forms, as r²SCAN puts rutile above anatase, and hcp Co above bcc.", "r²SCAN binds monovalent Cu in oxides too weakly against divalent Cu and the metal, by about 0.1 eV for each Cu atom in our test against measurement. So it makes Cu₂O unstable against CuO and Cu, though the real one is stable."], "caution": "Some of these results are doubtful; see the notes after them.", "values": {"plasma_frequency_eV": 0.71, "rms_fermi_velocity_1e5_m_per_s": 1.37, "resistivity_times_mean_free_path_1e-16_ohm_m2": 148, "lowest_plasma_frequency_eV": 0.44, "highest_plasma_frequency_eV": 0.9, "resistivity_times_mean_free_path_along_best_axis_1e-16_ohm_m2": 96.6, "resistivity_times_mean_free_path_along_worst_axis_1e-16_ohm_m2": 302}, "structure": {"cell": {"a": 6.18, "b": 2.781, "c": 5.909, "beta": 108.84}, "sites": [["Ag", "2a", 0, 0, 0], ["Cu", "2d", 0, 0.5, 0.5], ["O", "4i", 0.1324, 0, 0.7047]], "relaxed_in": "r²SCAN", "starting_structure": "a measured one from the Crystallography Open Database"}, "ground_state": {"method": "r²SCAN", "program": "dft", "energy_above_hull_meV_per_atom": 28, "magnetic_order": "none"}, "notes_on_the_results": {"notes": ["The plasma frequency is 0.90 eV along b, 0.70 at 22° from the normal to the ab plane and 0.44 at 22° from a, with a root mean square of 0.71.", "The resistivity times λ is 96.6 × 10⁻¹⁶ Ω m² along b, 151 at 18° from the normal to the ab plane and 302 at 18° from a, with a harmonic mean of 148.", "In this method it has few carriers, whose number rests on a slight overlap of the bands, so these figures are only rough.", "The remaining notes are on the crystal's structure and ground state.", "The crystal lies 28 meV per atom above another structure of this formula, in space group P6_3/mmc.", "The ground state's bands, in r²SCAN, touch or overlap only slightly, and that functional can close a real gap."]}, "run_times": {"this_property": ["r²SCAN single point with band energies, 3 runs (4 atoms, 980 k-points): from 8 s (bands at 320 k-points) to 17 s (bands at 432 k-points) on 4 vCPUs (AMD EPYC), summing to 39 s.", "r²SCAN single point with band energies, 3 runs (4 atoms, 980 k-points): from 6 s (bands at 1,616 k-points) to 8 s (bands at 1,101 k-points) on 16 vCPUs (AMD EPYC), summing to 21 s.", "BoltzTraP2, band interpolation and Boltzmann transport, 2 runs (4 atoms, 2 bands): 3 s (432 irreducible k-points) and 6 s (1,101 irreducible k-points) on 4 vCPUs (AMD EPYC).", "BoltzTraP2, band interpolation and Boltzmann transport (4 atoms, 2 bands, 3,232 irreducible k-points): 27 s on 32 vCPUs (AMD EPYC).", "Together these used 23 vCPU-minutes."]}}